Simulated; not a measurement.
{"formula": "HfZr2Ir3", "space_group": "Immm", "property": "Mössbauer parameters", "of": {"nucleus": "193Ir"}, "method": {"name": "r²SCAN", "program": "dft", "known_error": "These runs use's own PAW data, which differ from the ground state's."}, "notes": ["Spin–orbit coupling is left out, which can move the gradients at and beside Hf and Ir. In our tests it moved some heavy elements' by next to nothing, and Bi's in Bi₂Se₃ by over half."], "structure": {"cell": {"a": 3.233, "b": 4.433, "c": 15.149}, "sites": [["Hf", "2a", 0, 0, 0], ["Zr", "4j", 0.5, 0, 0.3252], ["Ir", "2c", 0.5, 0.5, 0], ["Ir", "4j", 0.5, 0, 0.1438]], "relaxed_in": "r²SCAN", "starting_structure": "a calculated one from the Alexandria database"}, "values": {"sites": {"Ir1": {"isomer_shift_mm_per_s": 0.74, "quadrupole_splitting_mm_per_s": -2.96, "Vzz_1e21_V_per_m2": -18.8, "asymmetry": 0.38, "Vzz_axis": "along c"}, "Ir2": {"isomer_shift_mm_per_s": 1.99, "quadrupole_splitting_mm_per_s": 2.52, "Vzz_1e21_V_per_m2": 16.3, "asymmetry": 0.12, "Vzz_axis": "along a"}}, "mean_isomer_shift_mm_per_s": 1.57}, "ground_state": {"method": "r²SCAN", "program": "dft", "energy_above_hull_meV_per_atom": 0, "magnetic_order": "none"}, "notes_on_the_results": {"notes": ["The parameters are for atoms at rest. Velocities are for the γ ray of 73 keV. The splitting has the sign of eQVzz, for the ground level's tabulated quadrupole moment Q of +751 mb (Stone, IAEA, INDC(NDS)-0833, 2021). A site's number counts its element's sites in the structure's order.", "By Löwdin's projections in the DFT code, Ir1's d orbitals hold 8.02 electrons, and dxy + dx²−y² − (dxz + dyz)/2 − dz² is −0.08, with z along the axis of Vzz; Ir2's d orbitals hold 8.02 electrons, and dxy + dx²−y² − (dxz + dyz)/2 − dz² is +0.01, with z along the axis of Vzz. These counts move charge from anions to cations, so they compare only between sites with like neighbours, and to about 0.03 electron. A positive imbalance makes Vzz more positive, but uneven p orbitals, which aren't counted, often outweigh it.", "The isomer shift is against Ir metal, from the density at the nucleus by a straight line that is fitted to the measured shifts of 7 sites. So few sites make the known error itself unsure, and five of them are complex ions, which we calculated in salts of our own choice."]}, "run_times": {"this_property": ["r²SCAN single point with electric field gradients (6 atoms, 3,840 k-points): 2.3 min on 4 vCPUs (Intel Xeon).", "r²SCAN single point with electric field gradients on a coarser k-mesh as a check (6 atoms, 1,875 k-points): 40 s on 4 vCPUs (Intel Xeon).", "r²SCAN single point (6 atoms, 972 k-points): 33 s on 4 vCPUs (AMD EPYC).", "Together these used 14 vCPU-minutes."]}}